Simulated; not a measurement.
{"material": "amorphous Ge₄₀Te₃₇Se₂₃", "nominal_atomic_percent": {"Ge": 40.0, "Se": 23.0, "Te": 37.0}, "how_its_cells_were_made": "A learned potential (a NEP) cooled 6 melts of about 100 atoms (starting temperature 1200 K) at 0.7 K/ps, under 0.3 GPa, and another, PET-MAD, annealed them. VASP, in r²SCAN+rVV10 without spin, then relaxed each glass's atoms and volume at 0 K. The melts were cooled under a load, which was chosen to bring six trial glasses near their measured densities. So fast a quench leaves more disorder than a real glass has, and the composition may really crystallise or unmix.", "cell": "Number 1 of 6. One cell's values scatter about the glass's.", "atoms_in_the_cell": {"Ge": 40, "Se": 23, "Te": 37}, "structure": {"method": "A learned potential's quench, last relaxed in r²SCAN+rVV10 by our DFT code.", "cubic_cell_side_angstrom": 14.455, "positions_angstrom": {"Ge": [[1.17, 9.41, 1.75], [11.54, 12.46, 4.9], [6.03, 5.28, 5.87], [12.79, 11.38, 14.05], [8.96, 10.16, 13.3], [8.72, 3.61, 5.59], [1.48, 10.36, 5.72], [12.57, 0.25, 2.13], [0.58, 0.7, 7.07], [9.38, 12.24, 11.97], [5.06, 2.4, 10.27], [10.99, 4.15, 0.97], [13.88, 0.47, 13.49], [7.35, 5.03, 1.83], [5.68, 9.46, 11.54], [13.3, 6.16, 5.11], [4.61, 3.11, 0.27], [12.88, 11.34, 8.17], [6.2, 13.29, 11.07], [9.17, 10.72, 7.23], [5.9, 5.5, 11.92], [7.87, 7.92, 4.11], [14.28, 5.68, 1.97], [3.95, 7.08, 8.34], [3.5, 6.09, 11.87], [12.35, 2.57, 5.53], [4.99, 13.29, 14.34], [2.63, 0.43, 2.19], [11.48, 8.84, 10.75], [5.73, 1.97, 3.42], [3.25, 14.18, 9.24], [10.03, 3.12, 8.71], [11.61, 7.86, 0.29], [11.89, 6.46, 8.06], [5.47, 10.46, 5.97], [11.02, 1.86, 12.37], [8.34, 11.4, 4.04], [1.58, 12.78, 0.91], [2.75, 3.55, 8.0], [4.16, 11.1, 3.76]], "Se": [[7.27, 12.17, 6.1], [13.07, 4.9, 0.06], [10.01, 9.93, 4.93], [11.09, 5.68, 5.94], [0.65, 12.95, 13.04], [9.79, 3.63, 13.43], [10.9, 12.69, 7.34], [5.93, 0.4, 9.2], [6.46, 3.17, 12.04], [6.33, 2.55, 5.64], [8.43, 4.63, 7.89], [2.39, 12.4, 5.08], [7.36, 2.63, 1.76], [2.82, 1.89, 10.7], [6.68, 9.94, 13.78], [3.55, 8.33, 12.61], [10.11, 1.74, 6.7], [10.57, 8.43, 8.55], [3.41, 0.82, 14.28], [5.94, 6.17, 3.44], [6.93, 9.91, 2.86], [0.08, 1.44, 1.12], [5.14, 4.01, 8.61]], "Te": [[3.93, 12.36, 11.74], [9.88, 7.73, 12.52], [9.74, 6.1, 2.27], [7.01, 7.22, 10.4], [13.16, 7.81, 3.07], [13.51, 2.23, 11.61], [1.96, 5.83, 9.82], [13.56, 0.1, 4.9], [2.61, 8.69, 4.02], [11.72, 4.74, 10.0], [11.77, 11.4, 11.11], [14.06, 2.96, 7.73], [14.39, 6.97, 7.34], [14.04, 11.61, 2.24], [0.24, 13.31, 8.88], [6.02, 6.32, 14.45], [0.15, 4.15, 4.08], [2.28, 9.49, 8.14], [3.13, 1.07, 6.62], [7.19, 14.41, 13.18], [3.21, 10.7, 0.61], [2.26, 4.44, 13.59], [13.36, 10.25, 5.62], [11.34, 14.2, 13.99], [9.37, 13.6, 3.25], [9.57, 1.12, 10.33], [7.73, 11.41, 10.01], [10.5, 10.29, 1.0], [3.58, 3.29, 2.83], [4.46, 11.18, 8.3], [6.8, 8.25, 6.6], [2.2, 6.41, 1.12], [14.11, 8.91, 13.65], [5.38, 13.88, 2.87], [3.33, 5.59, 6.09], [10.95, 2.3, 2.78], [13.86, 7.88, 11.0]]}}, "density": {"method": "The volume that VASP's r²SCAN+rVV10 gave after the learned potential's quench.", "known_error": "It was about 4% under the measured density in 32 chalcogenide glasses and films.", "g_per_cm3": 5.19}, "thermal_conductivity": {"method": "Calculated by the harmonic theory of Allen and Feldman, in r²SCAN+rVV10 without spin, by our plane-wave PAW DFT code. That relaxed the cell's atoms again at its volume, to 0.003 eV/Å, and found its force constants by perturbation theory, at 300 eV and Γ. They were interpolated to 4×4×4 wavevectors. The long-ranged forces of the Born charges are left out in this cell, where the filled and empty levels at that k-point, which may be a defect's, lie within 0.5 eV, and the levels there are smeared by 0.05 eV. A mode's diffusivity sums its couplings to the others by the heat flux, and we gave that sum's delta function a Gaussian's standard deviation of 0.33 meV, which is four spacings of the lower half of the modes. The modes have Bose–Einstein statistics, and the structure is frozen at every temperature. Anharmonicity, the long free paths of sound waves, any electrons' heat and a film's interfaces are left out.", "known_error": "It usually reads low, and it failed its check on changes. For about 35 chalcogenide glasses and films at room temperature, it gave a median of about 0.75 of the measured value, and 0.6 to 1.15 for eight in ten. Most bulk selenides read about 0.7, as did Ge₂Sb₂Te₅, the best-measured film, while one laboratory's films and two Te-rich glasses mostly read high. It followed the changes among bulk Ge–Ga–Se glasses, but among like tellurides it did worse than assuming none. Other temperatures are unchecked, and many such glasses soften or crystallise below 600 K.", "at_300_k_w_per_m_k": 0.164, "along_x_y_and_z_at_300_k_w_per_m_k": [0.167, 0.16, 0.166], "by_temperature_w_per_m_k": {"100 K": 0.152, "150 K": 0.159, "200 K": 0.162, "250 K": 0.163, "300 K": 0.164, "400 K": 0.165, "500 K": 0.165, "600 K": 0.165}}, "run_times": ["r²SCAN+rVV10 relaxation, perturbation theory and Allen–Feldman sums in our DFT code (100 atoms): 972 s on 16 vCPUs (AMD EPYC)."]}